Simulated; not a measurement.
{"material": "amorphous Ge₂₀Sb₂₀Si₁₄Te₄₆", "nominal_atomic_percent": {"Ge": 20.0, "Sb": 20.0, "Si": 14.0, "Te": 46.0}, "how_its_cells_were_made": "A learned potential (a NEP) cooled 6 melts of about 100 atoms (starting temperature 1200 K) at 0.7 K/ps, under 0.3 GPa, and another, PET-MAD, annealed them. VASP, in r²SCAN+rVV10 without spin, then relaxed each glass's atoms and volume at 0 K. The melts were cooled under a load, which was chosen to bring six trial glasses near their measured densities. So fast a quench leaves more disorder than a real glass has, and the composition may really crystallise or unmix.", "cells": 6, "density": {"method": "The volume that VASP's r²SCAN+rVV10 gave after the learned potential's quench.", "known_error": "It was about 4% under the measured density in 32 chalcogenide glasses and films.", "g_per_cm3": 5.22}, "thermal_conductivity": {"method": "Calculated by the harmonic theory of Allen and Feldman, in r²SCAN+rVV10 without spin, by our plane-wave PAW DFT code. That relaxed each cell's atoms again at its volume, to 0.003 eV/Å, and found its force constants by perturbation theory, at 300 eV and Γ. They were interpolated to 4×4×4 wavevectors, with the long-ranged forces of the Born charges. Those forces are left out in cells 1, 2 and 5, where the filled and empty levels at that k-point, which may be a defect's, lie within 0.5 eV, and the levels there are smeared by 0.05 eV. A mode's diffusivity sums its couplings to the others by the heat flux, and we gave that sum's delta function a Gaussian's standard deviation of 0.33 to 0.34 meV, which is four spacings of the lower half of the modes. The modes have Bose–Einstein statistics, and the structure is frozen at every temperature. Anharmonicity, the long free paths of sound waves, any electrons' heat and a film's interfaces are left out.", "known_error": "It usually reads low, and it failed its check on changes. For about 35 chalcogenide glasses and films at room temperature, it gave a median of about 0.75 of the measured value, and 0.6 to 1.15 for eight in ten. Most bulk selenides read about 0.7, as did Ge₂Sb₂Te₅, the best-measured film, while one laboratory's films and two Te-rich glasses mostly read high. It followed the changes among bulk Ge–Ga–Se glasses, but among like tellurides it did worse than assuming none. Other temperatures are unchecked, and many such glasses soften or crystallise below 600 K.", "numerical_tests": "In tests on about ten chalcogenide cells, another k-point moved the value at 300 K by up to 4%, and the recommended 500 eV by about 1% at most. Leaving out the Born charges' forces lowered it by 2 to 6%. VASP's force constants, with our own sum, gave 7% more in one cell. Twice the atoms moved GeSe₂'s by −1 ± 3%.", "at_300_k_w_per_m_k": 0.135, "its_standard_error_over_the_cells": 0.005, "by_cell_at_300_k_w_per_m_k": {"1": 0.155, "2": 0.135, "3": 0.135, "4": 0.141, "5": 0.116, "6": 0.128}, "thermal_diffusivity_at_300_k_mm2_per_s": 0.111, "by_temperature_w_per_m_k": {"100 K": 0.126, "150 K": 0.131, "200 K": 0.133, "250 K": 0.134, "300 K": 0.135, "400 K": 0.136, "500 K": 0.136, "600 K": 0.136}}, "minimum_thermal_conductivity": {"method": "Cahill and Pohl's formula, for comparison, with the speeds of sound from Voigt's averages of VASP's r²SCAN+rVV10 elastic constants. For those a learned potential proposed how the ions follow a strain.", "known_error": "It reads high. For about 35 chalcogenides, the value at 300 K was a median 1.3 times the measured one, and 1.1 to 2.1 for eight in ten. Such cells' Young's moduli average about 14% under the measured ones, so the speeds are probably a little low.", "longitudinal_and_transverse_speeds_km_per_s": [2.48, 1.35], "at_300_k_w_per_m_k": 0.28, "at_high_temperature_w_per_m_k": 0.28}, "thermodynamics": {"method": "Our harmonic sums over the same r²SCAN+rVV10 modes of our DFT code, at constant volume.", "known_error": "They weren't checked against measurements. They leave out anharmonicity, expansion, the glass transition and the configurational entropy.", "heat_capacity_j_per_g_k": {"100 K": 0.179, "150 K": 0.207, "200 K": 0.221, "250 K": 0.229, "300 K": 0.233, "400 K": 0.238, "500 K": 0.241, "600 K": 0.242}, "vibrational_entropy_at_300_k_j_per_k_and_mole_of_atoms": 43.5, "zero_point_energy_mev_per_atom": 25.2}, "vibrations": {"method": "Our sums over the same harmonic r²SCAN+rVV10 modes and Allen–Feldman diffusivities of our DFT code, with the cells pooled. A participation ratio is 1 where all atoms share a mode's energy equally.", "known_error": "They weren't checked against measurements. In four cells of various glasses, VASP's wavenumbers agreed within about 5 cm⁻¹ (root mean square). So small a cell describes the lowest band poorly, and overstates a localised mode's participation ratio.", "columns": ["per cent of the modes", "their mean diffusivity in mm²/s", "per cent of the conductivity at 300 K", "their mean participation ratio at Γ", "per cent of the infrared intensity at Γ, by the Born charges of cells 3, 4 and 6"], "by_wavenumber_per_cm": {"0 to 50": [18.6, 0.288, 50.8, 0.39, 4.4], "50 to 100": [31.2, 0.134, 39.3, 0.39, 16.8], "100 to 150": [15.5, 0.042, 6.0, 0.19, 22.3], "150 to 200": [14.8, 0.022, 3.0, 0.12, 18.1], "200 to 250": [6.4, 0.008, 0.4, 0.05, 9.2], "250 to 300": [1.2, 0.003, 0.0, 0.04, 1.6], "300 to 350": [5.7, 0.005, 0.2, 0.03, 16.8], "350 to 400": [4.6, 0.006, 0.2, 0.03, 9.7], "400 to 450": [1.0, 0.0, 0.0, 0.03, 0.7], "450 to 500": [0.9, 0.001, 0.0, 0.03, 0.5]}}, "dielectric_response": {"method": "Perturbation theory in r²SCAN+rVV10 by our DFT code, on one shifted k-point, with the ions' part from the harmonic modes at Γ. One soft mode can dominate that part in a cell, so these are medians over cells 3, 4 and 6.", "known_error": "These weren't checked against measurements, and defect levels in a quenched cell's gap can inflate them. In 99 chalcogenide cells the electronic constant was a median 6% above that of a method in VASP, and the static one 9%. In cells 3, 4 and 6, the program warned that the k-points may be too few for this response.", "electronic_dielectric_constant": 16.0, "static_dielectric_constant": 25.8, "mean_born_charges_e": {"Ge": 1.55, "Sb": 1.39, "Si": 1.31, "Te": -1.69}}, "run_times": ["r²SCAN+rVV10 relaxation, perturbation theory and Allen–Feldman sums in our DFT code, 3 runs (100 atoms): 957 to 1,100 s each on 16 vCPUs (AMD EPYC).", "r²SCAN+rVV10 relaxation, perturbation theory with a field and Allen–Feldman sums in our DFT code, 3 runs (100 atoms): 1,060 to 1,124 s each on 16 vCPUs (AMD EPYC)."]}